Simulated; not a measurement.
{"formula": "Ta2Mn3Sn", "space_group": "P6_3/mmc", "property": "plasma frequency and Fermi velocity", "method": {"name": "r²SCAN", "program": "The DFT code and BoltzTraP2 26.3.1", "known_error": "In our tests on 28 metals, its plasma frequencies missed the measured ones by 13% in the median and were mostly too high, most of all in the magnets Fe and FeSn, at 1.7 and 2.6 times the measured."}, "notes": ["BoltzTraP2 interpolated the bands from 1146 irreducible k-points. The sums over the Fermi surface are at 300 K, without spin–orbit coupling, averaged over magnetic domains. The plasma frequency is Drude's, unscreened. All electrons are taken to have one mean free path λ, which isn't calculated. Correlations that make electrons heavier are left out.", "These are the figures of the magnetic order that is given, and can change much with that order.", "The remaining notes are on the crystal's structure and ground state.", "r²SCAN puts grey tin, the reference for Sn, about 0.1 eV per atom too far below white tin, the metal (against the real difference in Mehl et al., arXiv:2010.07168). So a metal's formation energy can be about 0.1 eV too high for each Sn atom, as our fit to measured intermetallics also finds, with a wide scatter. That changes its energy above the hull only where elemental Sn is a competing phase.", "A non-collinear magnetic order, of which none was calculated, may be lower.", "r²SCAN can give a metal moments that are too large, or that the real one lacks, and can choose the wrong order.", "r²SCAN's large moments on Mn made several metals' volumes over 5% too large in our tests."], "caution": "The crystal's structure or ground state is in some doubt; see the notes after the results.", "values": {"plasma_frequency_eV": 1.47, "rms_fermi_velocity_1e5_m_per_s": 1.61, "resistivity_times_mean_free_path_1e-16_ohm_m2": 39.0, "lowest_plasma_frequency_eV": 1.46, "highest_plasma_frequency_eV": 1.49, "resistivity_times_mean_free_path_along_best_axis_1e-16_ohm_m2": 37.8, "resistivity_times_mean_free_path_along_worst_axis_1e-16_ohm_m2": 39.7}, "structure": {"cell": {"a": 5.099, "c": 8.445}, "sites": [["Ta", "4f", "1/3", "2/3", 0.0666], ["Mn", "6h", 0.823, 0.646, 0.25], ["Sn", "2a", 0, 0, 0]], "relaxed_in": "r²SCAN", "starting_structure": "a guess, made by putting other elements into a structure that a learned potential had relaxed, and scaling its cell"}, "ground_state": {"method": "r²SCAN", "program": "dft", "energy_above_hull_meV_per_atom": 56, "magnetic_order": "antiferromagnetic"}, "notes_on_the_results": {"notes": ["The plasma frequency is 1.46 eV in the ab plane and 1.49 along c, with a root mean square of 1.47. On their own k-mesh, these sums have 0.51 states per eV and atom at the Fermi level.", "The resistivity times λ is 39.7 × 10⁻¹⁶ Ω m² in the ab plane and 37.8 along c, with a harmonic mean of 39.0.", "The remaining notes are on the crystal's structure and ground state.", "In its magnetic order, a distortion strains the crystal by up to 0.7% and shifts atoms by up to 0.08 Å, which is averaged out in the structure that is given."]}, "run_times": {"this_property": ["r²SCAN single point with band energies, 11 runs (24 atoms, 224 k-points, spin-polarised): from 2.0 min (bands at 66 k-points) to 10 min (bands at 320 k-points) on 16 vCPUs, summing to 47 min.", "BoltzTraP2, band interpolation and Boltzmann transport, 4 runs (24 atoms, 22 bands): from 4 s (66 irreducible k-points) to 11 s (1,146 irreducible k-points) on 4 vCPUs (AMD EPYC), summing to 24 s.", "Together these used 12 vCPU-hours."]}}